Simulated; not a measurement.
{"formula": "CdS", "space_group": "F-43m", "property": "point defect", "of": {"defect": "Y on Cd's site"}, "method": {"name": "DD-RSH-CAM supercell at one k-point, with the atoms relaxed from where r²SCAN left them after a search in PBEsol, and corrected for its size, with r²SCAN's changes of energy in a larger supercell of 128 atoms", "program": "VASP 6.6.1, with our DFT code for the band gap and the permittivities, and pydefect 0.10.1 for the correction", "known_error": "Seventeen donors' levels were 0.19 eV from measured ones on average, but the six deeper than 0.1 eV were 0.4 off and the worst 1.7; those tests had no larger supercell and no relaxation in the hybrid."}, "notes": ["Charges from +1 to −1 were calculated, in a supercell of 54 atoms whose images lie 12.5 Å apart. There, at one mean-value k-point, away from Γ, VASP relaxed eight defect structures with PBEsol, and then, with r²SCAN, the best at each charge that the defect held. A relaxation stops, often at its first step in the second functional, once it is predicted to gain under 4 meV more in the first or 8 meV in the second, and that gain is counted. One that runs out of steps may have up to 50 meV left. The size correction (after Kumagai and Oba) uses a static permittivity of 9.1.", "A DX centre isn't ruled out, since the search has missed that deep state of charge −1 in other such donors. Only the nearest neighbours are listed, so longer bonds may be left out.", "A shallow level's depth isn't the hybrid's own, since the model takes its mass and permittivity from the study in r²SCAN.", "The remaining notes are on the crystal's structure and ground state.", "The gap in r²SCAN is typically 20 to 30% too narrow, by our tests."], "caution": "Some of these results are doubtful; see the notes after them.", "values": {"host_band_gap_eV": 2.68, "stable_charges": [1, 0], "further_charges_may_be_stable": true, "transition_levels": [{"charges": "+1/0", "above_valence_band_eV": 2.66, "below_conduction_band_eV": 0.03, "kind": "shallow donor"}]}, "structure": {"cell": {"a": 5.878}, "sites": [["Cd", "4a", 0, 0, 0], ["S", "4c", 0.25, 0.25, 0.25]], "relaxed_in": "r²SCAN", "starting_structure": "a measured one from the Crystallography Open Database"}, "ground_state": {"method": "r²SCAN", "program": "our DFT code", "energy_above_hull_meV_per_atom": 0, "magnetic_order": "none"}, "notes_on_the_results": {"notes": ["VASP then relaxed the perfect cell and two of the defect's structures in DD-RSH-CAM, on the same lattice. The perfect cell's atoms hardly moved. The valence-band top is the perfect cell's highest level, moved by r²SCAN's step from its k-point to the true top, and the gap of 2.7 eV is DD-RSH-CAM's by our DFT code. DD-RSH-CAM's share of exact exchange falls from 100% at short range to 18% at long range, which is the inverse of the crystal's electronic permittivity, and is half way between at 0.4 Å.", "With r²SCAN, VASP also relaxed the states that are stable or nearly so in a larger supercell, of 128 atoms whose images lie 16.6 Å apart, and corrected them likewise. That changed their energies by −0.01 eV at +1. DD-RSH-CAM wasn't run in that cell, and its energies at those charges are given the same changes.", "As the Fermi level rises through the gap, the defect's charge goes from +1 to 0. (+1/0) is shallow: no deeper state of its electron was found, and a hydrogen-like model with a calculated band mass of 0.17 free-electron masses binds it by roughly 0.027 eV. No negative state was found to be stable in the gap.", "Counting from the valence-band top, the study from r²SCAN's energies, in HSE06's gap of 2.1 eV, has (+1/0) shallow, about 0.027 eV from the conduction-band bottom by a hydrogen-like model.", "At a charge of +1, it has 4 S at 2.59 Å, where Cd had 4 S at 2.55 Å.", "In DD-RSH-CAM some of the charge is in a band at a charge of 0, so that state is left out.", "The defect's own relaxation in DD-RSH-CAM gained 0.01 eV at +1.", "These further numbers aren't settled. A state at a charge of 0 isn't counted, since some of the charge is in a band. If it is counted, then by DD-RSH-CAM's own states, at +1 and 0, (+1/0) lies 0.58 eV inside the conduction band. The energy of so spread an electron depends on the cell. At its one k-point, the perfect crystal's lowest empty level lies 1.03 eV above the conduction-band bottom, and the electron gains up to 0.29 eV by exchange with itself.", "Another form of this crystal is 3 meV per atom lower, so this one may be unstable to a distortion that this supercell can't hold."]}, "run_times": {"this_property": ["Our DFT code, r²SCAN DFPT permittivity and Born charges with their ground state (2 atoms, 7×7×7 k-mesh, 9×9×9 k-mesh for the density and further k-points of its own for the field's response): 16 s on 4 vCPUs (AMD EPYC).", "Our DFT code, RPA@r²SCAN dielectric matrix at one q-point with its ground state (2 atoms, 2×2×2 k-mesh, 456 empty bands, 150 eV screening cutoff): 3 s on 4 vCPUs (AMD EPYC).", "Our DFT code, DD-RSH-CAM single point (2 atoms, 6×6×6 k-mesh): 5 s on 16 vCPUs (AMD EPYC).", "Our DFT code, r²SCAN single point (2 atoms, 6×6×6 k-mesh): 3 s on 4 vCPUs (AMD EPYC).", "Our DFT code, HSE06 single point (2 atoms, 6×6×6 k-mesh): 4 s on 16 vCPUs (AMD EPYC).", "Our DFT code, r²SCAN single point with band energies (2 atoms, 7×7×7 k-mesh, bands at 4 k-points): 4 s on 4 vCPUs (AMD EPYC).", "Our DFT code, r²SCAN DFPT Γ-point phonons, permittivity and Born charges with their ground state (2 atoms, 7×7×7 k-mesh, 9×9×9 k-mesh for the density and further k-points of its own for the field's response): 11 s on 4 vCPUs (AMD EPYC).", "pydefect, finite-size charge corrections, 9 runs: 2 to 3 s each on 4 vCPUs (AMD EPYC), summing to 25 s.", "Its runs, timed or not, include those on the perfect crystal, and the semilocal search for the defect's structures."]}}